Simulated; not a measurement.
{"formula": "BaTaS3", "space_group": "Pnma", "property": "optical response and colour of a metal", "method": {"name": "r²SCAN", "program": "dft", "known_error": "In our tests on 21 metals, its reflectance near 633 nm missed the measured one by 4 percentage points in the median, but by 19 to 28 in copper, TiN and AuAl₂, and in an earlier test by 38 in VN."}, "notes": ["The spectrum is that of independent particles, without local fields or spin–orbit coupling. The free electrons' damping isn't calculated, but taken as 0.1 eV. The transitions between bands are smeared by 0.1 eV, and their lifetimes, which would smooth peaks and dips, are left out.", "A reflectance is a flat surface's at normal incidence, and the colour is that of its mirror reflection in daylight. They and ε are means over polarisations. The film is free-standing and has that mean ε, and the sunlight is AM1.5G. The sphere is far smaller than the wavelength, and a value for a range is a mean over photon energy.", "The lowest plasmon is taken as the first energy at which ε₁ rises through zero with an ε₂ under 2, or under 5 if that zero is sharp. The strongest peak of energy loss can lie far higher."], "structure": {"cell": {"a": 6.855, "b": 9.715, "c": 6.877}, "sites": [["Ba", "4c", 0.0134, 0.25, 0.4984], ["Ta", "4a", 0, 0, 0], ["S", "4c", 0.0005, 0.25, 0.9705], ["S", "8d", 0.2319, 0.515, 0.7321]], "relaxed_in": "r²SCAN", "starting_structure": "a calculated one from the Alexandria database"}, "values": {"unscreened_plasma_energy_of_free_electrons_eV": 4.2, "polarisation_of_plasmon_and_onset": "none, as they are those of the mean ε", "lowest_plasmon_eV": 1.46, "interband_onset_eV": null, "width_of_clear_window_above_plasmon_eV": 0.54, "reflectance_percent": {"450 nm": 34, "550 nm": 22, "633 nm": 16, "650 nm": 14}, "permittivity_at_633_nm": {"ε1": 5.2, "ε2": 1.1}, "interband_ε2": {"0.5 eV": 2.0, "0.75 eV": 0.67, "1 eV": 0.43, "1.25 eV": 0.69, "1.5 eV": 0.72, "2 eV": 1.0, "3 eV": 11, "5 eV": 4.4}, "colour_CIELAB": {"L*": 54, "a*": -1, "b*": -18, "C*": 18}, "sunlight_absorbed_by_an_opaque_piece_percent": 60, "daylight_through_a_10_nm_film_percent": 75, "width_of_hyperbolic_range_eV": 0.0, "absorption_of_a_small_sphere_in_water_um2_per_um3": {"400 to 700 nm": 5.4, "700 to 1350 nm": 22}, "mean_interband_ε2_from_800_to_2500_nm": 0.74}, "ground_state": {"method": "r²SCAN", "program": "dft", "energy_above_hull_meV_per_atom": 76, "magnetic_order": "none"}, "notes_on_the_results": {"notes": ["With the transitions between bands, the lowest plasmon lies at 1.46 eV, where the mean ε₁ rises through zero and ε₂, with the free electrons' part, is 1.3. By axis, the lowest plasmons are: 1.46 eV along a, 1.46 eV along b and 1.45 eV along c.", "Up to 8 eV, the mean ε₂ of the transitions between bands has local peaks of 13 at 3.2 eV, 7.7 at 6.1 eV and 7.6 at 7.0 eV. It is already over 1 at 0.3 eV, the lowest energy that is looked at, so no onset is given. But it falls under 1 higher up. Counting only energies below 5 eV, it stays there longest from 0.65 eV, and that stretch ends at 2.00 eV. It stays under 1 from the plasmon up to 2.00 eV, which is a clear window of 0.54 eV.", "Between 0.5 and 5 eV, a small sphere of it in water absorbs with its most prominent peak at 1.24 eV, where its cross-section for each volume is 82 μm² per μm³ and ε is −3.5 + 1.5i for the polarisation that absorbs most. The sphere's plasmon needs ε₁ near −3.5 and a small ε₂.", "From 3.84 eV to 4.08 eV, ε₁ is negative for one polarisation and positive for another, and that is the widest of several such stretches. But to count as hyperbolic it has to be larger in size than ε₂ in both, and no such range is 0.05 eV wide. Within that stretch it comes nearest at 4.00 eV, where ε is 0.32 + 6.5i along a, −0.19 + 6.5i along b and 0.50 + 6.7i along c.", "The remaining notes are on the crystal's structure and ground state.", "Another structure of this formula, a measured one (COD 4343774) in space group P6_3/mmc, lies 62 meV per atom below the crystal."]}, "run_times": {"this_property": ["r²SCAN single point with independent-particle optics (20 atoms, 150 k-points, 75-point k-mesh for the optics, 252 bands, k·p interpolation between the k-points): 27 s on 16 vCPUs (AMD EPYC)."]}}